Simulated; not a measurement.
{"material": "amorphous Fe₆₅Co₁₇Nb₁₃Zr₅", "nominal_atomic_percent": {"Co": 17.0, "Fe": 65.0, "Nb": 13.0, "Zr": 5.0}, "how_its_cells_were_made": "The learned potential PET-OMat-S 1.0 cooled 4 melts of about 100 atoms (starting temperature 1700 to 1900 K) at 14 to 15 K/ps, with its pressure corrected to DFT's, to 45% of their starting temperature, and then to 300 K in a few ps. VASP, in r²SCAN at one k-point, with collinear spin from a ferromagnetic start, then relaxed each glass's atoms and volume at 0 K. So fast a quench leaves more disorder than a real glass has, and the composition may really crystallise or unmix.", "cell": "Number 2 of 4. One cell's values scatter about the glass's.", "atoms_in_the_cell": {"Co": 17, "Fe": 65, "Nb": 13, "Zr": 5}, "structure": {"method": "A learned potential's quench, relaxed in r²SCAN by VASP.", "cubic_cell_side_angstrom": 10.948, "positions_angstrom": {"Co": [[3.41, 7.12, 2.92], [8.18, 5.99, 1.44], [6.43, 7.01, 5.43], [10.43, 5.67, 6.4], [4.9, 2.67, 7.84], [4.96, 3.06, 1.17], [0.71, 9.44, 5.4], [0.55, 6.8, 9.31], [2.94, 2.82, 2.73], [5.65, 0.74, 0.86], [3.77, 10.12, 5.87], [6.0, 4.8, 4.69], [4.81, 8.42, 4.49], [0.32, 10.2, 7.88], [1.22, 2.74, 4.11], [8.8, 9.5, 0.0], [6.51, 3.09, 6.14]], "Fe": [[7.72, 3.68, 0.28], [5.04, 7.6, 0.35], [0.22, 1.71, 8.14], [5.74, 6.69, 2.88], [9.72, 8.61, 8.96], [1.7, 4.86, 10.09], [10.3, 4.37, 4.38], [2.25, 3.02, 8.45], [7.49, 0.76, 4.93], [1.29, 6.5, 0.87], [10.79, 7.18, 4.69], [5.98, 5.31, 0.43], [10.42, 0.43, 10.33], [9.09, 2.57, 9.39], [0.88, 1.28, 1.3], [9.24, 0.16, 8.37], [3.03, 9.59, 3.59], [7.1, 8.84, 4.03], [3.87, 9.89, 10.5], [7.22, 8.04, 1.53], [1.06, 0.01, 3.36], [6.23, 2.34, 10.02], [4.54, 7.6, 6.86], [0.96, 3.65, 6.25], [10.52, 6.01, 2.43], [7.32, 2.08, 2.14], [9.53, 2.11, 0.89], [5.34, 5.15, 7.0], [2.97, 8.43, 1.19], [7.41, 9.62, 8.64], [4.05, 1.51, 10.01], [6.96, 7.15, 7.66], [7.86, 0.7, 10.55], [5.23, 8.58, 8.92], [2.39, 7.83, 5.3], [8.02, 5.24, 6.28], [9.12, 4.0, 2.3], [5.15, 10.92, 8.48], [10.26, 10.35, 1.71], [0.46, 2.74, 10.32], [3.52, 5.61, 0.94], [9.64, 9.9, 4.12], [3.14, 0.98, 7.51], [6.31, 9.69, 10.81], [10.87, 4.26, 8.37], [4.09, 6.09, 5.02], [6.14, 9.62, 6.37], [4.3, 4.62, 3.0], [5.15, 1.09, 6.0], [5.43, 2.36, 3.68], [5.36, 10.79, 3.9], [9.25, 8.25, 2.58], [3.23, 1.03, 4.38], [5.15, 9.27, 2.09], [9.98, 7.47, 0.43], [7.92, 3.4, 4.35], [0.36, 7.8, 7.15], [2.95, 7.16, 9.95], [2.62, 2.91, 0.37], [1.9, 0.7, 9.73], [6.69, 4.38, 2.49], [9.29, 6.26, 8.36], [0.63, 3.8, 1.76], [5.17, 6.32, 9.15], [9.71, 0.34, 6.03]], "Nb": [[1.15, 1.01, 5.93], [9.95, 4.91, 10.75], [7.53, 7.18, 10.09], [0.86, 8.35, 2.76], [3.29, 0.44, 1.62], [8.34, 6.2, 3.92], [3.63, 3.38, 5.58], [1.75, 5.42, 3.89], [7.69, 10.57, 2.22], [7.27, 4.34, 8.61], [9.34, 2.82, 6.55], [7.21, 1.25, 7.69], [4.25, 4.18, 9.67]], "Zr": [[0.99, 9.23, 10.69], [2.37, 5.79, 7.35], [9.89, 1.68, 3.55], [8.83, 8.58, 6.3], [2.63, 9.18, 7.98]]}}, "density": {"method": "The volume that VASP's r²SCAN gave after the learned potential's quench.", "known_error": "Against 31 measured amorphous metals it was 3% high on average, and its root-mean-square error in a change was 9%.", "g_per_cm3": 7.97}}